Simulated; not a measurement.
{"material": "amorphous Al₀.₈Sr₀.₂O₁.₀₂N₀.₂₅ on InP", "family": "amorphous insulators on silicon, germanium and other cubic channels", "design": {"channel": "InP", "host": "Al", "guest": "Sr", "share": 0.2, "nitrogen": 0.2}, "what": "one cell of amorphous Al₀.₈Sr₀.₂O₁.₀₂N₀.₂₅", "formula": "Al44Sr11N14O56", "method": "Quenched from the melt with the learned potential PET-MAD, which also gave the vibrations, and relaxed with its cell in r²SCAN (our DFT code). The gap with vibrations is from one snapshot, so its difference from the gap at rest is noisy. A gap is at Γ. It passes over one filled level for every 20 anions, and up to as many empty ones that are spread over fewer than ten atoms. Our DFT code is version 0.2.0, and VASP is version 6.6.1, in our patched build r10. PET-MAD gives forces in two ways, as the gradient of its energy and by a quicker direct prediction, which needn't agree with it. This cell was quenched with the gradient, and the glasses in the method's own check against measurements with the direct forces. The optical permittivity is from r²SCAN in VASP.", "check_against_measurements": {"summary": "This method failed its check, against internal photoemission from one group on 12 channels and photoemission from seven groups on silicon. Between channels, a change in the insulator's conduction edge over the channel's valence edge was 0.68 eV off (root mean square), where 0.5 was allowed and predicting no change gives 0.70. A change of insulator was 0.69 eV off for electrons, against 0.64, and 0.87 for holes, against 0.92. Without silica, both were about twice as far off as predicting no change. Against internal photoemission, the conduction edges of insulators other than silica lay 0.5 eV too low on silicon, on average, and 0.5 eV too high on germanium. Barriers for holes were 0.7 eV too high on average, and Al₂O₃'s and HfO₂'s on silicon 0.9 to 2.3 eV too high. Nine of the alloy channels weren't compared, SiGe among them. The channel's gap, which the barrier for electrons subtracts, is unchecked, as are the density, the permittivity and the bonds.", "properties": {}}, "caveats": ["By our own rule, a cell is partly crystallised if its cations' strongest Bragg peak is over half a perfect crystal's. Glassy ones have 0.15 to 0.4 of it, and some lie between.", "The hybrid's gaps of these glasses can miss those of real films by about 2 eV either way. Silica's is 9.9 eV against a measured 8.9 (Afanas'ev and Stesmans, 2000)."], "quench_ps": 13.8, "partly_crystallised": false, "density_g_cm3": 3.279, "optical_permittivity_zz": 2.992, "gap_ev": {"r2scan": 3.523, "hse06": 4.405, "dielectric_dependent_pbe0": 5.866, "dielectric_dependent_pbe0_with_vibrations": 5.777}, "cations": {"Al": {"anions_around": 4.091, "median_bond_angstrom": 1.803}, "Sr": {"anions_around": 6.636, "median_bond_angstrom": 2.64}}, "largest_force_left_ev_angstrom": 0.021, "structure_from_learned_potential": {"lattice_angstrom": [[11.793, 0.0, 0.0], [0.0, 11.793, 0.0], [0.0, 0.0, 11.793]], "sites_fractional": [["O", 0.9146, 0.4161, 0.6759], ["Sr", 0.1637, 0.6503, 0.3173], ["O", 0.1174, 0.3817, 0.2769], ["N", 0.6652, 0.383, 0.0021], ["Al", 0.6855, 0.124, 0.8555], ["O", 0.0673, 0.7837, 0.452], ["Al", 0.2352, 0.5825, 0.6332], ["O", 0.6839, 0.0132, 0.9499], ["Al", 0.4565, 0.0686, 0.4117], ["O", 0.0982, 0.8315, 0.6928], ["O", 0.3711, 0.5144, 0.6133], ["O", 0.958, 0.6547, 0.6321], ["Al", 0.2798, 0.9615, 0.9086], ["N", 0.9602, 0.0699, 0.7195], ["Al", 0.9267, 0.0977, 0.1104], ["O", 0.3057, 0.256, 0.7162], ["Al", 0.6488, 0.6066, 0.5137], ["Al", 0.9644, 0.6795, 0.4802], ["Al", 0.9564, 0.1335, 0.8616], ["Al", 0.0892, 0.9856, 0.6916], ["Al", 0.305, 0.0119, 0.6332], ["Sr", 0.9703, 0.9175, 0.3313], ["Al", 0.7214, 0.1362, 0.4668], ["Al", 0.8111, 0.615, 0.296], ["O", 0.425, 0.9907, 0.9194], ["Al", 0.427, 0.2399, 0.1903], ["Al", 0.1249, 0.7918, 0.0309], ["O", 0.3133, 0.2042, 0.9352], ["Al", 0.5731, 0.0223, 0.6369], ["O", 0.0756, 0.8801, 0.1386], ["O", 0.4828, 0.381, 0.1949], ["Al", 0.6502, 0.3515, 0.6327], ["O", 0.5086, 0.6991, 0.4973], ["N", 0.2383, 0.8115, 0.9156], ["Sr", 0.8415, 0.8739, 0.9924], ["O", 0.5874, 0.0697, 0.4946], ["Al", 0.8021, 0.2679, 0.256], ["Al", 0.4565, 0.7831, 0.6284], ["O", 0.4431, 0.0697, 0.6859], ["O", 0.1417, 0.6659, 0.1058], ["O", 0.1466, 0.4636, 0.6455], ["O", 0.2107, 0.64, 0.7717], ["Al", 0.0456, 0.3591, 0.9476], ["Al", 0.4517, 0.1337, 0.9548], ["N", 0.1559, 0.9832, 0.552], ["O", 0.6288, 0.8072, 0.0471], ["O", 0.9262, 0.5336, 0.2418], ["O", 0.7757, 0.6678, 0.1606], ["O", 0.2265, 0.0293, 0.0391], ["O", 0.8157, 0.0274, 0.52], ["N", 0.0721, 0.146, 0.1631], ["Al", 0.1211, 0.7572, 0.8156], ["Al", 0.3824, 0.6054, 0.4672], ["O", 0.8159, 0.6065, 0.8116], ["O", 0.6991, 0.5622, 0.3853], ["N", 0.2197, 0.03, 0.7752], ["O", 0.3388, 0.5906, 0.9582], ["Sr", 0.6367, 0.0047, 0.1532], ["N", 0.1552, 0.4327, 0.0228], ["Sr", 0.3037, 0.3239, 0.5124], ["N", 0.0089, 0.5313, 0.4552], ["Al", 0.0632, 0.2359, 0.2955], ["Al", 0.8326, 0.9938, 0.6746], ["Sr", 0.7029, 0.8526, 0.463], ["O", 0.6007, 0.4975, 0.6021], ["Al", 0.9818, 0.437, 0.338], ["Sr", 0.5865, 0.354, 0.3872], ["N", 0.4555, 0.691, 0.7542], ["Al", 0.5934, 0.3605, 0.8726], ["O", 0.824, 0.854, 0.7283], ["O", 0.7131, 0.1647, 0.3229], ["O", 0.8142, 0.2005, 0.8798], ["O", 0.8624, 0.7329, 0.3817], ["N", 0.0932, 0.2217, 0.8972], ["O", 0.3342, 0.8658, 0.6137], ["O", 0.4155, 0.4787, 0.3908], ["Sr", 0.5755, 0.8576, 0.8659], ["O", 0.2929, 0.5101, 0.1837], ["Al", 0.0074, 0.508, 0.6077], ["Al", 0.4894, 0.5437, 0.7052], ["Al", 0.8007, 0.3096, 0.9911], ["Al", 0.1503, 0.0053, 0.1673], ["O", 0.7338, 0.6952, 0.5889], ["N", 0.2547, 0.6782, 0.5167], ["O", 0.4853, 0.4418, 0.8116], ["Al", 0.4762, 0.7866, 0.3454], ["Al", 0.6159, 0.4332, 0.1343], ["O", 0.4919, 0.1495, 0.0957], ["Al", 0.6344, 0.7088, 0.154], ["O", 0.3871, 0.6731, 0.3119], ["N", 0.9258, 0.2895, 0.3461], ["Al", 0.2217, 0.1775, 0.8145], ["O", 0.5163, 0.2883, 0.6091], ["O", 0.1369, 0.199, 0.4217], ["O", 0.5554, 0.5756, 0.165], ["Al", 0.2003, 0.0648, 0.4333], ["Al", 0.4301, 0.5293, 0.2447], ["O", 0.7142, 0.3853, 0.2345], ["Al", 0.1928, 0.1793, 0.04], ["O", 0.8406, 0.2254, 0.113], ["N", 0.9059, 0.4095, 0.9319], ["Al", 0.4535, 0.2162, 0.7216], ["O", 0.2797, 0.2562, 0.1514], ["O", 0.6077, 0.7855, 0.282], ["Sr", 0.949, 0.2396, 0.5636], ["O", 0.9515, 0.0413, 0.9755], ["Al", 0.2339, 0.5656, 0.0547], ["Sr", 0.2854, 0.4248, 0.8401], ["Sr", 0.9255, 0.588, 0.0413], ["O", 0.6963, 0.0609, 0.7154], ["Al", 0.2087, 0.3862, 0.1626], ["O", 0.4502, 0.191, 0.3285], ["O", 0.8488, 0.9906, 0.1797], ["Al", 0.3331, 0.6947, 0.8543], ["Al", 0.8366, 0.4581, 0.7975], ["O", 0.3367, 0.0956, 0.498], ["O", 0.5715, 0.8772, 0.6349], ["O", 0.7056, 0.3797, 0.7674], ["Al", 0.8312, 0.7057, 0.7016], ["O", 0.4559, 0.9287, 0.3669], ["N", 0.547, 0.2085, 0.8501], ["O", 0.7334, 0.2682, 0.5397], ["O", 0.0186, 0.7539, 0.9264], ["O", 0.1898, 0.9899, 0.3074], ["Al", 0.1807, 0.8205, 0.5529]]}, "structure_after_r2scan": {"lattice_angstrom": [[11.787, 0.093, 0.088], [0.093, 11.84, -0.123], [0.088, -0.123, 11.77]], "sites_fractional": [["O", 0.9146, 0.4192, 0.6754], ["Sr", 0.1627, 0.647, 0.3193], ["O", 0.1199, 0.3801, 0.2801], ["N", 0.6634, 0.3814, 0.0016], ["Al", 0.6852, 0.1241, 0.8543], ["O", 0.0659, 0.7851, 0.4538], ["Al", 0.2334, 0.5836, 0.6326], ["O", 0.6827, 0.0141, 0.9476], ["Al", 0.4566, 0.0699, 0.4117], ["O", 0.1006, 0.8329, 0.6939], ["O", 0.37, 0.515, 0.6145], ["O", 0.9588, 0.6567, 0.6336], ["Al", 0.2815, 0.9616, 0.9069], ["N", 0.96, 0.0698, 0.7174], ["Al", 0.9295, 0.0986, 0.1091], ["O", 0.3033, 0.2557, 0.7162], ["Al", 0.6495, 0.6053, 0.5166], ["Al", 0.9644, 0.681, 0.4816], ["Al", 0.9564, 0.1338, 0.8605], ["Al", 0.0908, 0.9859, 0.6919], ["Al", 0.306, 0.0118, 0.6315], ["Sr", 0.9698, 0.9169, 0.3303], ["Al", 0.7221, 0.1327, 0.466], ["Al", 0.8117, 0.6134, 0.2969], ["O", 0.427, 0.9891, 0.914], ["Al", 0.4275, 0.2397, 0.19], ["Al", 0.1256, 0.7931, 0.0318], ["O", 0.3133, 0.2017, 0.9347], ["Al", 0.5738, 0.0205, 0.6367], ["O", 0.0759, 0.8849, 0.1384], ["O", 0.4821, 0.3801, 0.1957], ["Al", 0.6495, 0.3505, 0.6335], ["O", 0.509, 0.6971, 0.4999], ["N", 0.2382, 0.8131, 0.9158], ["Sr", 0.8432, 0.8777, 0.9874], ["O", 0.5883, 0.0659, 0.493], ["Al", 0.8029, 0.2679, 0.2564], ["Al", 0.4582, 0.7829, 0.6314], ["O", 0.4425, 0.0711, 0.683], ["O", 0.1406, 0.6692, 0.1075], ["O", 0.1463, 0.465, 0.643], ["O", 0.2104, 0.6398, 0.7732], ["Al", 0.0437, 0.3584, 0.9513], ["Al", 0.4527, 0.1318, 0.9517], ["N", 0.1587, 0.9824, 0.552], ["O", 0.6313, 0.8064, 0.0501], ["O", 0.9273, 0.5305, 0.2403], ["O", 0.7752, 0.6638, 0.1624], ["O", 0.2303, 0.0295, 0.0399], ["O", 0.8167, 0.0228, 0.5169], ["N", 0.0738, 0.1469, 0.1623], ["Al", 0.1218, 0.7597, 0.8158], ["Al", 0.3831, 0.6068, 0.4678], ["O", 0.8134, 0.6089, 0.8128], ["O", 0.7011, 0.5627, 0.3867], ["N", 0.2205, 0.0293, 0.7749], ["O", 0.3357, 0.5905, 0.9578], ["Sr", 0.6374, 0.0056, 0.1522], ["N", 0.1527, 0.4337, 0.0251], ["Sr", 0.2989, 0.3256, 0.5124], ["N", 0.0088, 0.5327, 0.4543], ["Al", 0.065, 0.2359, 0.2967], ["Al", 0.8339, 0.9931, 0.6722], ["Sr", 0.7026, 0.848, 0.4618], ["O", 0.6007, 0.4956, 0.6012], ["Al", 0.9813, 0.4367, 0.3377], ["Sr", 0.5844, 0.3526, 0.3894], ["N", 0.456, 0.6906, 0.7556], ["Al", 0.5913, 0.361, 0.8726], ["O", 0.8247, 0.8554, 0.7288], ["O", 0.7151, 0.1649, 0.3231], ["O", 0.8132, 0.1995, 0.8795], ["O", 0.8638, 0.7319, 0.3815], ["N", 0.0922, 0.2208, 0.8998], ["O", 0.3373, 0.8657, 0.6106], ["O", 0.4129, 0.4795, 0.3903], ["Sr", 0.5802, 0.8525, 0.8666], ["O", 0.2916, 0.5111, 0.184], ["Al", 0.0065, 0.5094, 0.6066], ["Al", 0.4877, 0.5421, 0.7057], ["Al", 0.8003, 0.3101, 0.9908], ["Al", 0.1528, 0.0067, 0.1674], ["O", 0.7332, 0.6939, 0.592], ["N", 0.2528, 0.6778, 0.5172], ["O", 0.4825, 0.4404, 0.8103], ["Al", 0.4741, 0.788, 0.346], ["Al", 0.6155, 0.4317, 0.1361], ["O", 0.4921, 0.148, 0.0928], ["Al", 0.6345, 0.7068, 0.1547], ["O", 0.3873, 0.6741, 0.3139], ["N", 0.9259, 0.2909, 0.3455], ["Al", 0.2223, 0.1767, 0.8154], ["O", 0.5163, 0.2884, 0.6082], ["O", 0.1347, 0.1987, 0.4243], ["O", 0.5544, 0.5748, 0.1656], ["Al", 0.2004, 0.0648, 0.4345], ["Al", 0.4289, 0.529, 0.2449], ["O", 0.7116, 0.3827, 0.236], ["Al", 0.1939, 0.1786, 0.0409], ["O", 0.8439, 0.2273, 0.1114], ["N", 0.9045, 0.4102, 0.9315], ["Al", 0.4524, 0.2172, 0.7194], ["O", 0.2807, 0.257, 0.1511], ["O", 0.6071, 0.7836, 0.2844], ["Sr", 0.9482, 0.2412, 0.5626], ["O", 0.9544, 0.0419, 0.9726], ["Al", 0.2323, 0.5657, 0.0563], ["Sr", 0.2797, 0.4275, 0.8355], ["Sr", 0.928, 0.5901, 0.0426], ["O", 0.6967, 0.0605, 0.7129], ["Al", 0.209, 0.3874, 0.1631], ["O", 0.4511, 0.1904, 0.3277], ["O", 0.8507, 0.9939, 0.1771], ["Al", 0.3328, 0.6944, 0.856], ["Al", 0.8342, 0.4601, 0.7988], ["O", 0.3356, 0.0983, 0.4981], ["O", 0.5724, 0.876, 0.6366], ["O", 0.7047, 0.3815, 0.7672], ["Al", 0.8303, 0.7064, 0.7034], ["O", 0.4521, 0.93, 0.3655], ["N", 0.5463, 0.209, 0.8477], ["O", 0.734, 0.2646, 0.5406], ["O", 0.0198, 0.7555, 0.9277], ["O", 0.1908, 0.9914, 0.3067], ["Al", 0.1815, 0.8207, 0.5525]]}, "run_times": ["r²SCAN and HSE06 on the channel's crystal in our DFT code (8 atoms): 28 s on 16 vCPUs (AMD EPYC).", "melt and quench of the insulator on the channel with PET-MAD, 10 runs (269 atoms): 1,172 to 1,693 s each on 16 vCPUs (AMD EPYC, Intel Xeon).", "r²SCAN relaxation of the stack in our DFT code, 10 runs (269 atoms): 198 to 366 s each on 16 vCPUs (AMD EPYC, Intel Xeon).", "melt, quench and vibrations of the glass with PET-MAD, on its energy's gradient, 6 runs (125 atoms): 3,577 to 3,796 s each on 4 vCPUs (AMD EPYC).", "r²SCAN relaxation of the glass in our DFT code, 6 runs (125 atoms): 117 to 404 s each on 16 vCPUs (AMD EPYC).", "levels of the glass in our DFT code, once with HSE06 and twice with dielectric-dependent PBE0, 6 runs (125 atoms): 162 to 287 s each on 16 vCPUs (AMD EPYC, Intel Xeon)."]}